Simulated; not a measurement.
{"formula": "CdSnAs2", "space_group": "I-42d", "property": "the elastic constants, and the bulk, shear and Young's moduli", "method": {"name": "small strains, starting from the crystal as relaxed in RPBE", "program": "our DFT code", "run_in": "RPBE", "as_run": ["Our DFT code strained the relaxed crystal, in RPBE."], "in_general": "The cell is strained slightly along each independent direction, its atoms are relaxed, and the elastic constants are read from the stresses, in the ground state's own method and magnetic order. The moduli are Hill's means for a dense polycrystal at 0 K. They say how a perfect crystal gives at first, and nothing of when it yields or breaks. Our DFT code, VASP or ABINIT gives the forces and stresses, and our own scripts fit the constants to them. Outside our DFT code they also relax the atoms, and they correct VASP's stress for its cutoff."}, "notes": ["Our DFT code strained the relaxed crystal, in RPBE."], "structure": {"cell": {"a": 6.291, "c": 12.312}, "sites": [["Cd", "4a", 0, 0, 0], ["Sn", "4b", 0, 0, 0.5], ["As", "8d", 0.2547, 0.25, 0.125]], "relaxed_in": "RPBE", "starting_structure": "a calculated one from the Materials Project"}, "values": {"bulk_modulus_in_GPa": 42, "shear_modulus_in_GPa": 22, "Young's_modulus_in_GPa": 56}, "notes_on_the_results": {"notes": ["Elastic constants in GPa (atoms relaxed under strains of about 1%, x along a and y in the plane of a and b): C₁₁ = 61.9, C₁₂ = 32.0, C₁₃ = 32.6, C₃₃ = 60.5, C₄₄ = 29.7, C₆₆ = 28.6.", "A polycrystal, by Hill's mean: bulk modulus 42.1 GPa, shear modulus 22.1 GPa, Young's modulus 56.4 GPa, Poisson's ratio 0.28."]}, "run_times": {"this_calculation": ["Our DFT code, RPBE relaxation in a fixed cell for the elastic constants, 4 runs (8 atoms, 11×11×11 k-mesh, 5 steps): 54 s to 1.8 min each on 16 vCPUs (AMD EPYC), summing to 5.2 min."]}}